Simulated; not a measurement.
{"formula": "La12Cu6O25", "space_group": "C2", "property": "relaxed structure and formation energy", "method": {"name": "r²SCAN", "program": "dft", "known_error": "On oxides and halides in our tests, it missed measured formation enthalpies by 0.07 eV per atom and volumes by 1% on average. Its competing phases and elements may have used any of our builds. Put on one zero, their energies agreed within 0.13 meV per atom in nine of ten, but about one magnetic run in fifty ended in another state."}, "notes": ["A learned potential took the relaxation's first steps, and DFT finished it. No distortion of lower symmetry was looked for, except any that an order of spins or orbitals brings, so the crystal may be unstable against one.", "The hull is built from a list of measured and predicted phases of these elements, in the same method. Most of those were relaxed by a learned potential and then loosely by DFT, which in a few left the potential's cell as it was.", "In our tests the cohesive energies of 22 transition metals missed by 0.4 eV per atom on average, and a compound carries its elements' errors in proportion.", "A label such as La1 counts that element's sites, in the structure's order.", "The formation energy is relative to double hcp La, fcc Cu and O₂ molecules.", "Our list of phases has no other structure of this formula, so none was compared.", "The relaxed crystal is itself among the listed phases, one from the Materials Project.", "Its gap is called direct or indirect in the zone of the magnetic cell, which is twice as large as the crystal's primitive cell and folds its bands.", "r²SCAN can choose the wrong magnetic order, or give one to a crystal that really has none."], "caution": "Some of these results are doubtful; see the notes after them.", "values": {"formation_energy_eV_per_atom": -2.788, "energy_above_hull_meV_per_atom": 40, "cohesive_energy_eV_per_atom": 6.08, "band_gap_eV": 0.19, "gap_is_direct": true, "least_direct_gap_eV": 0.19, "density_g_per_cm3": 7.1, "volume_Å3_per_atom": 13.31, "magnetic_order": "antiferromagnetic", "kind_of_order_is_decided_in_this_method": true, "net_moment_μB_per_formula_unit": 0.0, "dimensions_of_bonding": 3, "is_polar": true, "nearest_neighbours_Å": {"Cu–O": 1.89, "La–O": 2.32}, "neighbours": {"La1, La3 and La4": "9 O at 2.32 to 2.88 Å", "La2": "8 O at 2.34 to 2.83 Å [2 more O at 3.27 to 3.30 Å]", "La5": "9 O at 2.38 to 2.81 Å", "La6": "10 O at 2.32 to 3.18 Å", "Cu1 and Cu3": "6 O (4 at 1.89 to 1.94 and 2 at 2.35 to 2.46 Å) [CuO₆ octahedron, uneven bonds, angles 81 to 103°]", "Cu2": "6 O at 1.92 to 2.17 Å [CuO₆ octahedron, uneven bonds]", "O1, O3, O4, O5, O9, O10, O11 and O12": "2 Cu at 1.89 to 1.96 Å (168 to 179° apart) and 4 La at 2.50 to 2.81 Å", "O2": "4 La (2 at 2.34 and 2 at 2.39 Å)", "O6": "5 La (1 at 2.32 and 4 at 2.65 to 2.81 Å) and 1 Cu at 2.45 Å", "O7": "5 La (3 at 2.34 to 2.46 and 2 at 3.02 to 3.18 Å) and 1 Cu at 2.35 Å", "O8, O13 and O14": "5 La at 2.34 to 3.01 Å and 1 Cu at 2.15 to 2.38 Å", "O15": "3 La (1 at 2.32, 1 at 2.37 and 1 at 2.38 Å) and 1 Cu at 2.46 Å"}, "shortest_distances_of_other_pairs_Å": {"La–Cu": 3.2, "La–La": 3.61, "Cu–Cu": 3.8}, "lowest_mixture_of_other_formulas": [{"formula": "La2CuO4", "space_group": "I4/mmm", "share_of_atoms": 0.488, "formation_energy_eV_per_atom": -2.874, "structure_is_from": "the Materials Project"}, {"formula": "La4CuO7", "space_group": "C2/m", "share_of_atoms": 0.279, "formation_energy_eV_per_atom": -3.217, "structure_is_from": "Alexandria"}, {"formula": "LaCuO3", "space_group": "R-3c", "share_of_atoms": 0.233, "formation_energy_eV_per_atom": -2.266, "structure_is_from": "the Materials Project"}], "energy_above_that_mixture_meV_per_atom": 40}, "structure": {"cell": {"a": 12.121, "b": 12.961, "c": 7.688, "beta": 108.57}, "sites": [["La", "4c", 0.0033, 0, 0.2456], ["La", "4c", 0.0006, 0.7217, 0.749], ["La", "4c", 0.1605, 0.2214, 0.5827], ["La", "4c", 0.1615, 0.2249, 0.0783], ["La", "4c", 0.1629, 0.5051, 0.5845], ["La", "4c", 0.1654, 0.5087, 0.0892], ["Cu", "4c", 0.0004, 0.3679, 0.7494], ["Cu", "4c", 0.1684, 0.8625, 0.5836], ["Cu", "4c", 0.1686, 0.862, 0.0839], ["O", "2a", 0, 0.3689, 0], ["O", "2a", 0, 0.6205, 0], ["O", "2a", 0, 0.8539, 0], ["O", "2b", 0, 0.3518, 0.5], ["O", "2b", 0, 0.8658, 0.5], ["O", "4c", 0.0005, 0.1789, 0.7408], ["O", "4c", 0.0062, 0.5452, 0.3161], ["O", "4c", 0.1521, 0.0451, 0.0939], ["O", "4c", 0.1659, 0.8632, 0.8367], ["O", "4c", 0.1643, 0.3674, 0.3327], ["O", "4c", 0.1654, 0.3791, 0.8359], ["O", "4c", 0.1684, 0.8543, 0.3299], ["O", "4c", 0.1738, 0.6968, 0.5945], ["O", "4c", 0.1681, 0.0302, 0.572], ["O", "4c", 0.2264, 0.6793, 0.1119]], "relaxed_in": "r²SCAN", "before_relaxation": {"source": "a calculated one from the Alexandria database", "space_group": "C2", "cell": {"a": 12.202, "b": 13.061, "c": 7.725, "beta": 108.58}, "sites": [["La", "4c", 0.0038, 0, 0.2447], ["La", "4c", 0.0066, 0.7178, 0.7526], ["La", "4c", 0.1612, 0.2194, 0.5852], ["La", "4c", 0.1621, 0.2211, 0.0813], ["La", "4c", 0.1646, 0.5033, 0.5877], ["La", "4c", 0.1646, 0.5072, 0.1013], ["Cu", "4c", 0.0004, 0.3656, 0.7489], ["Cu", "4c", 0.167, 0.8597, 0.5828], ["Cu", "4c", 0.1684, 0.861, 0.0839], ["O", "2a", 0, 0.3681, 0], ["O", "2a", 0, 0.6182, 0], ["O", "2a", 0, 0.849, 0], ["O", "2b", 0, 0.3482, 0.5], ["O", "2b", 0, 0.8668, 0.5], ["O", "4c", 0.0037, 0.1793, 0.7437], ["O", "4c", 0.0154, 0.5403, 0.3174], ["O", "4c", 0.1432, 0.041, 0.0909], ["O", "4c", 0.1651, 0.8673, 0.8347], ["O", "4c", 0.1658, 0.3616, 0.3342], ["O", "4c", 0.1658, 0.3817, 0.8405], ["O", "4c", 0.1665, 0.8452, 0.331], ["O", "4c", 0.1719, 0.6843, 0.6208], ["O", "4c", 0.1739, 0.0396, 0.5646], ["O", "4c", 0.226, 0.6776, 0.1039]]}}, "notes_on_the_results": {"notes": ["Through its 8 to 10 O, each La shares faces with 2 to 5 La and 2 to 4 Cu, edges with 4 to 7 La and 0 to 2 Cu, and corners with 6 to 8 La and 1 Cu. Through their 6 O, Cu1 and Cu2 each share faces with 8 La, and corners with 2 La and 4 Cu (Cu–O–Cu 168 to 179°). Through its 6 O, Cu3 shares faces with 6 La, edges with 2 La, and corners with 2 La and 4 Cu (Cu–O–Cu 169 to 178°).", "Against the structure on which the magnetic orders were first compared, the lowest one's relaxation strains the crystal by up to 1.2% and shifts atoms by up to 0.14 Å.", "Without a U, the gap in r²SCAN of a compound with moments on an open d shell can be several times too narrow."]}, "run_times": {"relaxation_and_ground_state": ["The learned potential PET-MAD, first guess at the structure, which DFT may not use (43 atoms): 14 s on 4 vCPUs (Intel Xeon).", "r²SCAN single point, 41 runs: from 28 s (43 atoms, 48 k-points, light settings) to 11 min (86 atoms, 80 k-points, spin-polarised) on 16 vCPUs (AMD EPYC), summing to 88 min.", "r²SCAN relaxation, 2 runs (spin-polarised): 4.3 min (43 atoms, 80 k-points, 6 steps) and 7.0 min (86 atoms, 45 k-points, 9 steps) on 16 vCPUs (AMD EPYC).", "r²SCAN single point, 4 runs (43 atoms, 48 k-points, spin-polarised, light settings): 4.5 to 18 min each on 16 vCPUs (AMD EPYC), summing to 46 min.", "r²SCAN single point, 9 runs (43 atoms, 48 k-points, spin-polarised, light settings): 6.9 to 9.4 min each on 32 vCPUs (AMD EPYC), summing to 74 min.", "r²SCAN single point with band energies, 3 runs (86 atoms, 80 k-points, spin-polarised): from 7.1 min (bands at 25 k-points) to 15 min (bands at 79 k-points) on 16 vCPUs (AMD EPYC), summing to 34 min.", "Together these used 87 vCPU-hours."]}}